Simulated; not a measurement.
{"material": "amorphous SiO₂/largely crystalline HfO₂ with an oxide layer of 75% Ba and 25% Gd", "family": "dipole layers between amorphous silica and largely crystalline hafnia", "design": {"dopant": "Gd", "codopant": "Ba", "share": 75}, "added_cations_1e14_per_cm2": {"Ba": 5.44, "Gd": 1.81}, "method": "Learned potentials made this structure. NEP89 quenched the two films, and PET-MAD relaxed them, and then, with every mass set to 25 u, melted the middle of the stack at 5000 K, held it at 3200 K for 4.5 ps, cooled it to 1400 K in 9 ps and then to 100 K, and relaxed it. r²SCAN in VASP at 420 eV (PAW, Γ point, dipole correction) then relaxed it for up to 12 steps, towards 0.12 eV/Å. Atoms tagged 0 stayed where the potentials put them, and those tagged 2 moved as one body. A threshold shift is the vacuum step of a blank, which is the same stack with a layer of HfO₂, less this stack's. The learned potential is poor for open 4f shells, so it melted Y in place of Gd, and only the DFT relaxation tells the two apart. There Gd is trivalent, with its 4f electrons held in the core, so their levels are left out of the gap. Our DFT code has no PAW file of Eu, Gd or Yb with 4f in the core, so VASP calculated these cells. The undoped ones are our DFT code's.", "check_against_measurements": "This method missed its check: for six elements, differences between mean shifts were 0.32 V off, where 0.25 was allowed and predicting no change gives 0.44. That supports a large change's direction, and not its size. The other quantities are unchecked. No measured shift was compared for Ba. Measured with Gd alone, in other stacks: about −0.35 V from a cap of unknown dose, though +0.11 V without the gate's silicon overlayer (Caraveo-Frescas et al., Applied Physics Letters, 2012).", "limits": "There is no silicon channel, gate metal or fixed charge, and the layer was put at the interface by hand. The potentials have no explicit long-range electrostatics. PET-MAD's energies favour large dipoles more than r²SCAN's do, so it probably exaggerates differences between layers. The slab's free faces can set its gap. The melt's height is fixed by an assumed volume for each oxide, which the added thickness mostly repeats.", "note": "This is one small glass. Its step scatters from glass to glass by 0.6 to 1.2 V, depending on the layer, so only the mean of many is a prediction. A state's shares are of its weight inside VASP's PAW spheres, and another division would give other shares.", "zero_of_the_shifts": "The blank only adds HfO₂ to HfO₂, which should shift nothing, yet its vacuum step lies 0.26 ± 0.05 V from that of the stack with no layer, for an unknown cause. So the zero of these shifts is unsure by about that much, and those from the blank were mostly more negative than the measured ones.", "threshold_shift_of_all_cells_V": {"mean": -1.005, "standard_error": 0.079, "cells": 126, "mean_from_the_stack_with_no_layer": -0.74}, "r2SCAN": {"vacuum_step_hafnia_less_silica_eV": -0.824, "slab_gap_eV": 4.198, "highest_filled_state_shares": {"O": 0.94, "Si": 0.0, "Hf": 0.05, "Ba": 0.0, "Gd": 0.01}, "lowest_empty_state_shares": {"O": 0.36, "Si": 0.06, "Hf": 0.34, "Ba": 0.18, "Gd": 0.06}, "threshold_shift_V": -0.604, "largest_force_left_eV_per_angstrom": 0.085, "dopants": {"Ba": {"effective_coordination_number": 5.73, "oxygen_bond_angstrom": 2.712, "share_of_its_oxygens_on_Si": 0.42, "share_of_its_oxygens_on_Hf": 0.74}, "Gd": {"effective_coordination_number": 4.93, "oxygen_bond_angstrom": 2.251, "share_of_its_oxygens_on_Si": 0.5, "share_of_its_oxygens_on_Hf": 0.7}}, "Si_O_Si_bridges": 40, "oxygens_on_one_Si": 16, "O_O_bonds": 0}, "structure_from_the_learned_potentials": {"cell_angstrom": [10.5, 10.5, 30.0], "elements": "O Si Si Si O O O Si O O O Si Si O Si O Si Si Si O Si O O Si O O O Si Si O O O O O Si O O Si O O Si O O O O Si O O Si O O O O Si O Si O O O Si Si O O Si O O O O O O O O O O O O O O O Hf O O O Hf O O O Hf O O Hf O Hf O O O O Hf O O O Hf O O Hf O O Hf Hf Hf O O O Hf O Hf O O O O O Hf Hf Hf Hf O O O Hf Hf O O Hf O O O Hf Hf Hf O Hf O O O Ba O Gd Ba O O O O O O Ba Gd Ba O O Ba Ba", "tags": "00111100000110111001000110100110001110100111110011010100111110001101111012212111111212121221211121122221122121122121221212122111122212221121222111111111111111111", "positions_angstrom": [[3.377, 3.662, 6.06], [4.443, 4.417, 7.044], [6.907, 6.276, 9.203], [2.432, 2.408, 13.753], [9.827, 4.057, 16.373], [1.028, 5.732, 11.686], [4.053, 10.207, 8.509], [3.452, 9.07, 7.506], [10.32, 10.194, 5.874], [0.429, 7.787, 7.157], [9.6, 4.135, 7.372], [3.552, 7.643, 14.962], [4.699, 0.109, 9.973], [0.727, 4.237, 5.416], [5.232, 3.113, 12.877], [3.602, 1.264, 10.425], [0.501, 7.273, 11.522], [1.226, 7.245, 8.505], [0.24, 4.218, 8.49], [1.932, 3.923, 13.427], [5.361, 7.169, 6.988], [0.87, 9.965, 8.329], [9.397, 2.346, 5.383], [8.122, 6.594, 11.751], [0.866, 1.191, 10.157], [4.699, 8.564, 6.602], [8.136, 2.347, 10.86], [9.644, 3.925, 5.785], [10.428, 0.563, 9.004], [1.512, 8.221, 12.316], [8.996, 0.172, 9.665], [4.219, 6.012, 6.921], [7.773, 5.666, 8.016], [6.551, 6.678, 5.996], [2.165, 1.758, 10.908], [4.743, 3.519, 11.37], [9.953, 3.966, 9.844], [0.819, 9.331, 6.828], [4.034, 2.372, 13.771], [2.749, 7.837, 8.344], [1.814, 3.294, 6.263], [7.866, 7.042, 10.231], [1.964, 1.392, 12.515], [2.505, 6.671, 15.722], [10.208, 3.435, 12.262], [1.17, 4.182, 12.024], [6.019, 4.172, 6.651], [0.948, 5.666, 8.602], [7.783, 0.705, 10.675], [6.256, 0.646, 9.956], [9.992, 1.498, 7.75], [9.522, 7.299, 12.174], [1.41, 1.772, 5.853], [4.586, 4.55, 10.081], [2.364, 9.515, 6.378], [7.235, 5.285, 6.506], [3.147, 9.172, 14.826], [1.996, 3.387, 10.865], [0.651, 7.727, 9.964], [9.035, 3.629, 11.107], [8.697, 3.726, 17.492], [4.112, 3.984, 8.569], [5.928, 7.349, 8.516], [10.37, 1.303, 6.169], [6.131, 5.061, 9.902], [8.259, 4.934, 11.743], [1.483, 3.366, 7.861], [6.916, 7.094, 12.686], [4.588, 9.42, 11.067], [7.514, 2.815, 16.806], [3.706, 5.809, 10.503], [8.346, 4.826, 5.39], [0.903, 1.194, 20.704], [3.353, 5.305, 22.8], [10.352, 0.054, 22.796], [8.621, 1.279, 21.0], [6.852, 7.832, 22.609], [5.126, 6.408, 20.932], [3.394, 5.034, 19.009], [3.937, 0.33, 19.686], [4.425, 0.224, 17.827], [2.447, 9.478, 19.977], [1.767, 1.796, 15.054], [10.353, 3.831, 24.185], [5.018, 9.071, 19.918], [8.601, 2.538, 24.557], [2.106, 3.876, 16.933], [1.602, 1.168, 23.079], [5.744, 3.926, 19.856], [5.101, 7.79, 24.565], [3.353, 3.83, 24.182], [9.637, 1.243, 15.882], [5.104, 1.167, 23.079], [1.137, 4.055, 20.509], [3.323, 2.287, 19.537], [0.471, 6.201, 18.336], [3.351, 2.579, 22.596], [0.657, 10.288, 19.341], [5.259, 1.18, 21.021], [1.606, 4.978, 24.616], [3.352, 0.052, 22.793], [8.602, 6.423, 23.096], [1.602, 2.537, 24.55], [8.331, 3.864, 20.563], [2.246, 5.798, 17.542], [8.603, 10.234, 24.613], [10.353, 5.307, 22.804], [3.604, 7.632, 20.255], [10.351, 9.087, 24.192], [8.135, 0.733, 17.25], [1.866, 6.623, 20.973], [5.102, 2.536, 24.551], [10.345, 2.583, 22.598], [6.934, 5.613, 19.921], [5.103, 4.976, 24.615], [0.022, 6.635, 20.24], [10.343, 7.834, 22.61], [8.6, 7.791, 24.571], [7.079, 9.742, 16.485], [6.851, 2.58, 22.597], [6.76, 7.24, 18.697], [8.602, 1.17, 23.082], [10.067, 2.792, 20.515], [5.104, 6.419, 23.093], [6.854, 3.83, 24.184], [10.333, 8.461, 19.838], [9.325, 10.218, 18.4], [8.565, 6.486, 20.897], [6.871, 2.352, 20.443], [3.352, 9.086, 24.188], [6.854, 5.306, 22.801], [1.604, 10.233, 24.61], [0.703, 2.383, 16.738], [5.101, 10.232, 24.611], [1.6, 7.791, 24.563], [8.604, 4.978, 24.617], [6.039, 6.257, 14.267], [3.113, 3.901, 20.536], [6.852, 9.085, 24.191], [3.448, 7.46, 18.269], [1.602, 6.42, 23.093], [6.853, 0.052, 22.796], [3.35, 7.83, 22.608], [1.348, 0.862, 17.825], [7.678, 9.216, 20.451], [5.575, 4.434, 13.772], [3.5, 7.622, 11.503], [4.659, 2.821, 17.354], [6.422, 2.086, 13.05], [4.089, 7.057, 13.499], [5.076, 7.456, 15.695], [7.85, 10.398, 12.028], [7.654, 5.878, 15.182], [9.652, 2.682, 18.423], [8.335, 3.353, 14.329], [5.331, 8.699, 17.618], [0.841, 9.984, 14.199], [8.06, 5.001, 18.231], [6.908, 1.216, 18.823], [5.96, 10.14, 13.548], [8.728, 7.2, 17.005]]}, "structure_after_r2SCAN": {"cell_angstrom": [10.5, 10.5, 30.0], "elements": "O Si Si Si O O O Si O O O Si Si O Si O Si Si Si O Si O O Si O O O Si Si O O O O O Si O O Si O O Si O O O O Si O O Si O O O O Si O Si O O O Si Si O O Si O O O O O O O O O O O O O O O Hf O O O Hf O O O Hf O O Hf O Hf O O O O Hf O O O Hf O O Hf O O Hf Hf Hf O O O Hf O Hf O O O O O Hf Hf Hf Hf O O O Hf Hf O O Hf O O O Hf Hf Hf O Hf O O O Ba O Gd Ba O O O O O O Ba Gd Ba O O Ba Ba", "tags": "00111100000110111001000110100110001110100111110011010100111110001101111012212111111212121221211121122221122121122121221212122111122212221121222111111111111111111", "positions_angstrom": [[3.377, 3.662, 6.06], [4.443, 4.417, 7.044], [6.913, 6.282, 9.205], [2.488, 2.353, 13.724], [9.984, 3.882, 16.38], [1.037, 5.713, 11.715], [4.053, 10.207, 8.509], [3.452, 9.07, 7.506], [10.32, 10.194, 5.874], [0.429, 7.787, 7.157], [9.6, 4.135, 7.372], [3.65, 7.491, 15.017], [4.709, 0.108, 9.974], [0.727, 4.237, 5.416], [5.298, 3.056, 12.847], [3.611, 1.267, 10.396], [0.525, 7.261, 11.542], [1.226, 7.245, 8.505], [0.24, 4.218, 8.49], [1.961, 3.869, 13.431], [5.361, 7.169, 6.988], [0.87, 9.965, 8.329], [9.397, 2.346, 5.383], [8.141, 6.584, 11.752], [0.871, 1.193, 10.145], [4.699, 8.564, 6.602], [8.159, 2.323, 10.86], [9.644, 3.925, 5.785], [10.428, 0.563, 9.004], [1.536, 8.19, 12.361], [8.993, 0.165, 9.639], [4.219, 6.012, 6.921], [7.773, 5.666, 8.016], [6.551, 6.678, 5.996], [2.175, 1.747, 10.896], [4.793, 3.49, 11.351], [9.958, 3.95, 9.839], [0.819, 9.331, 6.828], [4.087, 2.329, 13.715], [2.749, 7.837, 8.344], [1.814, 3.294, 6.263], [7.872, 7.043, 10.234], [1.99, 1.354, 12.494], [2.561, 6.579, 15.801], [10.224, 3.412, 12.259], [1.19, 4.16, 12.036], [6.019, 4.172, 6.651], [0.948, 5.666, 8.602], [7.787, 0.687, 10.66], [6.264, 0.647, 9.937], [9.992, 1.498, 7.75], [9.538, 7.288, 12.18], [1.41, 1.772, 5.853], [4.592, 4.535, 10.084], [2.364, 9.515, 6.378], [7.235, 5.285, 6.506], [3.319, 9.041, 14.86], [2.012, 3.378, 10.864], [0.67, 7.715, 9.981], [9.049, 3.612, 11.106], [8.891, 3.5, 17.522], [4.112, 3.984, 8.569], [5.928, 7.349, 8.516], [10.37, 1.303, 6.169], [6.129, 5.077, 9.906], [8.278, 4.927, 11.73], [1.483, 3.366, 7.861], [6.942, 7.074, 12.707], [4.608, 9.438, 11.088], [7.704, 2.586, 16.848], [3.691, 5.775, 10.515], [8.346, 4.826, 5.39], [1.114, 0.924, 20.622], [3.622, 5.03, 22.794], [10.621, -0.221, 22.791], [8.889, 1.026, 21.008], [7.121, 7.557, 22.604], [5.348, 6.116, 20.938], [3.608, 4.742, 19.001], [4.145, 0.094, 19.773], [4.636, 0.018, 17.928], [2.65, 9.223, 19.945], [1.876, 1.707, 15.032], [10.622, 3.556, 24.18], [5.223, 8.828, 19.976], [8.87, 2.262, 24.551], [2.282, 3.698, 16.938], [1.871, 0.893, 23.073], [6.019, 3.66, 19.851], [5.37, 7.515, 24.559], [3.622, 3.555, 24.176], [9.819, 1.082, 15.862], [5.373, 0.892, 23.074], [1.415, 3.774, 20.581], [3.59, 2.053, 19.652], [0.698, 5.988, 18.416], [3.62, 2.304, 22.59], [0.893, 10.041, 19.26], [5.554, 0.902, 21.028], [1.875, 4.702, 24.61], [3.621, -0.223, 22.788], [8.871, 6.148, 23.091], [1.871, 2.262, 24.544], [8.588, 3.601, 20.577], [2.443, 5.592, 17.59], [8.872, 9.959, 24.607], [10.622, 5.032, 22.798], [3.846, 7.393, 20.294], [10.62, 8.812, 24.186], [8.349, 0.491, 17.215], [2.118, 6.363, 20.983], [5.371, 2.261, 24.546], [10.614, 2.308, 22.592], [7.183, 5.36, 19.948], [5.372, 4.701, 24.609], [0.257, 6.467, 20.309], [10.612, 7.559, 22.605], [8.869, 7.516, 24.566], [7.259, 9.563, 16.407], [7.12, 2.305, 22.591], [7.012, 7.015, 18.744], [8.871, 0.895, 23.076], [10.328, 2.549, 20.532], [5.374, 6.144, 23.087], [7.123, 3.554, 24.179], [10.533, 8.272, 19.865], [9.592, 9.887, 18.224], [8.818, 6.234, 20.91], [7.14, 2.088, 20.449], [3.622, 8.81, 24.183], [7.123, 5.03, 22.796], [1.873, 9.958, 24.604], [0.881, 2.231, 16.746], [5.37, 9.957, 24.605], [1.869, 7.516, 24.558], [8.873, 4.703, 24.611], [6.141, 6.158, 14.277], [3.377, 3.704, 20.595], [7.122, 8.81, 24.185], [3.686, 7.18, 18.319], [1.872, 6.145, 23.088], [7.122, -0.223, 22.791], [3.619, 7.555, 22.602], [1.546, 0.658, 17.744], [7.898, 8.989, 20.448], [5.686, 4.358, 13.748], [3.55, 7.596, 11.57], [4.836, 2.62, 17.454], [6.476, 2.01, 13.012], [4.142, 6.889, 13.546], [5.162, 7.248, 15.742], [7.87, 10.34, 11.988], [7.754, 5.748, 15.172], [9.891, 2.482, 18.431], [8.408, 3.23, 14.361], [5.547, 8.489, 17.653], [0.968, 9.86, 14.402], [8.261, 4.777, 18.262], [7.223, 0.919, 18.85], [6.053, 10.057, 13.566], [8.992, 6.959, 17.02]]}, "run_times": ["melt and quench of 2 cells with the learned potential PET-MAD, 64 runs (161 atoms): 1,948 to 7,378 s each on 4 vCPUs (AMD EPYC, Intel Xeon).", "r²SCAN relaxation in VASP, 126 runs (161 atoms): 1,208 to 7,001 s each on 16 vCPUs (AMD EPYC, Intel Xeon).", "HSE06 single point in VASP, 4 runs (161 atoms): 1,937 to 2,268 s each on 16 vCPUs (AMD EPYC)."]}